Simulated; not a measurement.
{"title": "On amorphous HfO₂ with 6.7 F per nm², one Hf atom takes 4 hfac in exchange for the surface's halide", "sort": "ligand exchange", "process": "A model of a step in thermal atomic layer etching. Materials and reagents are varied systematically, so this pair needn't be a known or workable etch.", "surface": "amorphous HfO₂ with 6.7 F per nm². The reacting atom is one of the top Hf atoms, chosen for its bonds to F. As prepared it has 5 F and 1 O as neighbours, of which 1 F is terminal. But the starting surface here is a rebuilt form that a search found, 0.21 eV below the prepared one in r²SCAN+rVV10, in which the Hf atom has 5 F and 1 O as neighbours. An O and an F beside that atom have traded sites.", "notation": "Each energy is that of its equation's right side less the left, so it's negative where energy is released. What isn't in square brackets is a gas. hfac is hexafluoroacetylacetonate.", "series": [{"series": "On fluorides and fluorinated surfaces, a metal atom takes 4 hfac in exchange for the surface's halide", "what_changes": "the surface", "here": "amorphous HfO₂ with 6.7 F per nm²"}, {"series": "On surfaces of HfO₂ that end in a halide, a metal atom takes 4 hfac in exchange for the surface's halide", "what_changes": "the face or the site", "here": "amorphous HfO₂ with 6.7 F per nm²"}, {"series": "On amorphous HfO₂ with 6.7 F per nm², one Hf atom takes 4 of an anionic ligand in exchange for the surface's halide", "what_changes": "the ligand", "here": "hfac"}, {"series": "On amorphous HfO₂ with 6.7 F per nm², one Hf atom takes one hfac after another", "what_changes": "their number", "here": 4}, {"series": "On fluorides and fluorinated surfaces, a metal atom takes as many hfac as its valence", "what_changes": "the surface", "here": "amorphous HfO₂ with 6.7 F per nm²"}], "method": {"slab": "The slab was cut from a glass that the learned potential PET-MAD-S 1.6 quenched from the melt, and that r²SCAN+rVV10 relaxed to zero stress. Its lower part is held, and carries three split water molecules. That potential placed the water, and annealed the slab, and r²SCAN+rVV10 then chose among several forms. The top's F atoms took the places of the hydroxyls from four split water molecules. For this record DFT relaxed all but the 49 held atoms of the slab's 97 (Hf₂₈H₆O₅₅F₈), in a periodic cell of 11.05 by 10.82 Å at 92° (1.19 nm²) that is 32.5 Å high.", "dft": "Plane-wave PAW DFT in our DFT code, with a cutoff of 570 eV (around which the plane waves fade out), the Γ point alone, Gaussian smearing of 0.02 eV and a dipole correction. Each gas is one molecule in a box, at the same cutoff. Structures were converged on r²SCAN+rVV10's own forces, to 0.03 eV/Å unless a doubt says otherwise, by our optimiser, in which a learned potential only chooses the next point. Each energy is then a single point with a search for lower electronic states, magnetic ones included. The values in HSE06-D3(BJ), rev-vdW-DF2, RPBE and ωB97M-V are such single points on r²SCAN+rVV10's structures, and not those methods' own minima or saddles. RPBE has no dispersion term, so can put a state that dispersion binds, as it does a large adsorbed molecule, far too high.", "search": "Each changed surface was searched with the potential PET-MAD-S 1.6, learned from r²SCAN without spin, with D3(BJ) added, in 528 relaxations from random starts, short hot dynamics, ligands placed anew and hops of anions. Only forms in which every ligand is whole and bonded to the reacting atom, and no other metal atom has moved by over 1.6 Å, were counted. Those counts include a deeper search, from new starts and with more moves of anions, for the surface with 3 hfac on its Hf atom and 3 F fewer, the surface with 4 hfac on its Hf atom and 4 F fewer and the surface without its Hf atom and 4 F. The vacancy was also searched without the limit on moves, which gained 0.1 eV at most. More starts were then made from these states' forms and their relatives' (with other ligands, or more or fewer, on this slab or a like one), and most were first relaxed and ranked with a second learned potential. Such a start led DFT to the given form of [the starting surface] and [the surface with 4 hfac on its Hf atom and 4 F fewer]. This record's counts and times leave out that ranking, and the starts that weren't kept. Molecules' shapes and spins were searched with the learned potential OrbMol-v2. DFT relaxed the lowest one or few of each, and its own lowest is given. A lower form may exist."}, "known_errors": ["This sort missed our check against the temperatures at which chlorosilanes and TiCl₄ begin to etch fluoride powders, which tests only an order. Over 17 cases, the energy of an atom's whole removal from one flat face in r²SCAN+rVV10 put 28 of 38 like pairs (74%) in the measured order, where the mark was 75% and chance gives 50%. Those cases rest on seven slabs, and no other ligand or sort of surface was tested.", "A search with twice the effort and another seed led DFT to a form of one of the changed surfaces over 0.1 eV lower in 11 of 46 repeated cases (by up to 1.33 eV). Those repeats were made without any deeper search. On halides, slabs with 1.5 to 2.1 times the atoms changed 12 cases' energies by 0.076 eV on average (2.1% of their mean size), and by at most 0.22. VASP, on the same structures and where it found the same total moments, changed 26 cases' energies by 0.035 eV on average (1.3% of their mean size), and by at most 0.18. A finer k-mesh changed 24 cases' energies by 0.007 eV on average (0.2% of their mean size), and by at most 0.08.", "With two or more ligands on the atom, one search alone can miss a far lower form. ", "Molecules and crystals passed our check of the changes between like cases, against measured or tabulated enthalpies, which include the vibrations that these energies lack. r²SCAN+rVV10's mean errors, with their shares of the enthalpies' mean size, were 0.17 eV (5%) for 19 sublimations of halides, 0.10 eV (9%) for 13 gaseous dimers and adducts, 0.31 eV (33%) for 9 gas reactions that each exchange two to four F for Cl (half of it from InF₃ alone) and 0.33 eV (35%) for 4 reactions that form gaseous acetylacetonates. In the first two groups its values mostly lie above the enthalpies. On r²SCAN+rVV10's structures the four shares were 4, 8, 50 and 52% in HSE06-D3(BJ); 11, 10, 39 and 46% in rev-vdW-DF2; 43, 42, 41 and 53% in RPBE; 4, 5, 35 and 24% in ωB97M-V.", "Energies are electronic ones, extrapolated to no smearing, with no zero-point, thermal or entropy terms and no spin–orbit coupling. They hold for this slab and coverage, and the slab's size wasn't varied for this case.", "These are differences between minima. No barrier was calculated, nor any decomposition of the ligands, and each gas is the one written molecule, though some would condense or form larger ones."], "doubts": ["This is one patch of 1.2 nm² of one glass, whose sites differ from each other and from other patches'.", "Some of these results are doubtful; see the notes after them."], "values": [{"quantity": "energy to take up the last ligand from its acid", "definition": "[the surface with 3 hfac on its Hf atom and 3 F fewer] + Hhfac → [the surface with 4 hfac on its Hf atom and 4 F fewer] + HF", "eV": {"r²SCAN+rVV10": 0.86, "HSE06-D3(BJ)": 1.34, "rev-vdW-DF2": 1.26, "RPBE": 3.65, "ωB97M-V": 0.62}, "agreement": "The 4 methods with dispersion agree on the sign, and span 0.72 eV, or 84% of r²SCAN+rVV10's value. RPBE, without dispersion, has the same sign as r²SCAN+rVV10."}, {"quantity": "energy for the atom to leave with its ligands", "definition": "[the surface with 4 hfac on its Hf atom and 4 F fewer] → [the surface without its Hf atom and 4 F] + Hf(hfac)₄", "eV": {"r²SCAN+rVV10": 3.53, "HSE06-D3(BJ)": 2.68, "rev-vdW-DF2": 1.99, "RPBE": -3.55, "ωB97M-V": 3.85}, "agreement": "The 4 methods with dispersion agree on the sign, and span 1.86 eV, or 53% of r²SCAN+rVV10's value. RPBE, without dispersion, has the opposite sign to r²SCAN+rVV10."}, {"quantity": "energy for the atom to leave as its plain halide", "definition": "[the starting surface] → [the surface without its Hf atom and 4 F] + HfF₄", "eV": {"r²SCAN+rVV10": 4.53, "HSE06-D3(BJ)": 4.27, "rev-vdW-DF2": 3.63, "RPBE": 1.97, "ωB97M-V": 4.66}, "agreement": "The 4 methods with dispersion agree on the sign, and span 1.03 eV, or 23% of r²SCAN+rVV10's value. RPBE, without dispersion, has the same sign as r²SCAN+rVV10."}, {"quantity": "energy of the whole removal from this site", "definition": "[the starting surface] + 4 Hhfac → [the surface without its Hf atom and 4 F] + Hf(hfac)₄ + 4 HF", "eV": {"r²SCAN+rVV10": 3.8, "HSE06-D3(BJ)": 3.74, "rev-vdW-DF2": 3.34, "RPBE": 3.28, "ωB97M-V": 3.69}, "agreement": "The 4 methods with dispersion agree on the sign, and span 0.46 eV, or 12% of r²SCAN+rVV10's value. RPBE, without dispersion, has the same sign as r²SCAN+rVV10."}], "notes": ["In the search for the surface with 3 hfac on its Hf atom and 3 F fewer, the learned potential met a form 0.68 eV below its own lowest, in which a ligand was no longer bonded to the reacting atom, and which DFT didn't calculate. That form was passed over, so the state may be metastable.", "With 3 hfac, 1 of the surface's own O has changed site. That state's energy includes this, on which the methods can differ much.", "In the search for the surface with 4 hfac on its Hf atom and 4 F fewer, the learned potential met a form 0.50 eV below the given one, in which a ligand was no longer bonded to the reacting atom, and which DFT didn't calculate. That form was passed over, so the state may be metastable.", "With 4 hfac, 2 of the surface's own O have changed site. That state's energy includes this, on which the methods can differ much.", "Around the vacancy, 1 of the surface's own O has changed site. That state's energy includes this, on which the methods can differ much."], "states": {"about": "All of these are r²SCAN+rVV10's, unless a key names another method. An atom's number is its place in the cell, and a bonded neighbour is any atom within about 1.3 times the sum of the covalent radii. A slab's gap and edges are those of the whole thin slab at its k-points, surface states and underside included, so they aren't the material's own. Where a molecule has no bound empty level, its LUMO is a state of its box. The dipole is the whole cell's, and is positive where its positive end is on top. Numbers differ from state to state. Positions are those of the reacting atom, its ligands and their bonded neighbours, or of the atoms around a vacancy, with the vacuum along +z.", "each": [{"state": "the starting surface", "formula": "Hf₂₈H₆O₅₅F₈", "other_starts_relaxed_by_dft_lie_higher_by_eV": [0.21], "bonded_neighbours_Å": {"Hf55": "F97 1.88, F72 2.07, F94 2.12, F96 2.16, F95 2.20, O81 1.94"}, "bonds_that_tie_it_to_the_surface_Å": {"Hf55": [1.94, 2.07, 2.12, 2.16, 2.2]}, "bader_charges_e": {"Hf55": 2.83}, "gap_eV": {"r²SCAN+rVV10": 4.42, "HSE06-D3(BJ)": 5.53}, "band_edges_from_the_vacuum_eV": {"r²SCAN+rVV10": {"highest_filled": -7.47, "lowest_empty": -3.05}, "HSE06-D3(BJ)": {"highest_filled": -8.19, "lowest_empty": -2.66}}, "dipole_e_Å": -0.63, "positions_Å": "Hf55 4.42 5.08 17.03; F72 5.22 3.18 17.17; O81 6.02 6.02 16.47; F94 3.00 6.65 17.15; F95 2.74 3.65 16.98; F96 3.51 5.46 15.11; F97 4.49 5.29 18.90"}, {"state": "the surface with 3 hfac on its Hf atom and 3 F fewer", "formula": "Hf₂₈C₁₅H₉O₆₁F₂₃", "other_starts_relaxed_by_dft_lie_higher_by_eV": [0.14, 0.23], "bonded_neighbours_Å": {"Hf55": "O80 1.94, O121 2.16, O95 2.24, O123 2.26, F70 2.07, F94 2.07, F93 2.11"}, "bonds_that_tie_it_to_the_surface_Å": {"Hf55": [1.94, 2.07, 2.07, 2.11]}, "ligands'_bonds_to_metal_atoms_Å": ["hfac: O95–Hf55 2.24, O107–Hf71 2.19", "hfac: O109–Hf78 2.12, O121–Hf55 2.16", "hfac: O123–Hf55 2.26, O135–Hf73 2.10"], "rise_from_its_starting_place_Å": 0.13, "bader_charges_e": {"Hf55": 2.83, "O95": -1.22, "O107": -1.26, "O109": -1.25, "O121": -1.25, "O123": -1.21, "O135": -1.27, "sum over the ligands": -2.32}, "gap_eV": {"r²SCAN+rVV10": 2.23, "HSE06-D3(BJ)": 3.26}, "dipole_e_Å": 0.02}, {"state": "the surface with 4 hfac on its Hf atom and 4 F fewer", "formula": "Hf₂₈C₂₀H₁₀O₆₃F₂₈", "other_starts_relaxed_by_dft_lie_higher_by_eV": [0.22, 0.22, 0.22, 0.24], "bonded_neighbours_Å": {"Hf55": "O81 1.99, O51 2.11, O120 2.17, O122 2.22, O136 2.25, O94 2.30, F70 2.07"}, "bonds_that_tie_it_to_the_surface_Å": {"Hf55": [1.99, 2.07, 2.11]}, "ligands'_bonds_to_metal_atoms_Å": ["hfac: O94–Hf55 2.30, O94–Hf84 2.30", "hfac: O108–Hf79 2.10, O120–Hf55 2.17", "hfac: O122–Hf55 2.22, O122–Hf74 2.68, O134–Hf74 2.20", "hfac: O136–Hf55 2.25, O148–Hf71 2.12"], "rise_from_its_starting_place_Å": 0.03, "bader_charges_e": {"Hf55": 2.81, "O94": -1.29, "O106": -1.13, "O108": -1.23, "O120": -1.25, "O122": -1.27, "O134": -1.23, "O136": -1.25, "O148": -1.24, "sum over the ligands": -3.06}, "gap_eV": {"r²SCAN+rVV10": 2.21, "HSE06-D3(BJ)": 3.26}, "band_edges_from_the_vacuum_eV": {"r²SCAN+rVV10": {"highest_filled": -6.8, "lowest_empty": -4.59}, "HSE06-D3(BJ)": {"highest_filled": -7.5, "lowest_empty": -4.23}}, "dipole_e_Å": -0.3, "positions_Å": "O51 3.73 2.85 16.19; Hf55 4.22 4.70 17.07; F70 5.68 5.73 16.01; Hf71 7.44 6.64 15.31; Hf74 4.92 1.21 16.23; Hf79 1.82 3.33 15.25; O81 3.19 5.12 15.41; Hf84 1.86 6.82 15.41; O94 2.73 6.39 17.50; C95 2.52 7.08 18.62; C96 3.33 8.37 18.77; F97 4.18 8.54 17.76; F98 4.06 8.33 19.91; F99 2.53 9.43 18.88; C100 1.69 6.80 19.65; C101 0.78 5.69 19.75; C102 0.05 5.57 21.12; F103 0.81 5.99 22.15; F104 -1.06 6.34 21.11; F105 -0.33 4.32 21.36; O106 0.50 4.88 18.89; H107 1.72 7.49 20.48; O108 1.31 2.96 17.25; C109 1.17 2.14 18.17; C110 0.02 1.15 18.03; F111 -0.66 1.44 16.92; F112 0.51 -0.10 17.94; F113 -0.82 1.19 19.07; C114 1.92 2.06 19.34; C115 2.93 2.95 19.64; C116 3.34 2.93 21.13; F117 3.01 1.79 21.74; F118 2.70 3.92 21.77; F119 4.66 3.10 21.28; O120 3.48 3.82 18.90; H121 1.61 1.35 20.09; O122 5.97 3.38 17.41; C123 6.88 3.22 18.29; C124 8.13 4.09 18.19; F125 9.09 3.48 17.50; F126 7.87 5.24 17.53; F127 8.61 4.42 19.39; C128 6.89 2.27 19.28; C129 5.97 1.22 19.30; C130 6.02 0.27 20.50; F131 6.65 -0.86 20.14; F132 6.68 0.79 21.53; F133 4.79 -0.04 20.90; O134 5.14 0.92 18.40; H135 7.66 2.30 20.03; O136 5.26 5.90 18.66; C137 5.91 6.45 19.58; C138 5.50 6.14 21.04; F139 4.23 5.79 21.13; F140 6.27 5.14 21.50; F141 5.70 7.19 21.85; C142 7.04 7.26 19.50; C143 7.59 7.71 18.33; C144 9.00 8.32 18.43; F145 9.91 7.33 18.43; F146 9.18 9.05 19.54; F147 9.26 9.10 17.37; O148 7.11 7.60 17.17; H149 7.51 7.54 20.43"}, {"state": "Hhfac", "formula": "C₅H₂O₂F₆", "bonded_neighbours_Å": {"H1": "O14 1.01"}, "bader_charges_e": {"H1": 0.65, "O14": -1.16}}, {"state": "HF", "formula": "HF", "bonded_neighbours_Å": {"H1": "F2 0.92"}, "bader_charges_e": {"H1": 0.72, "F2": -0.72}}, {"state": "the surface without its Hf atom and 4 F", "formula": "Hf₂₇H₆O₅₅F₄", "other_starts_relaxed_by_dft_lie_higher_by_eV": [0.21, 0.35, 0.42], "bonded_neighbours_Å": {"F92": "Hf82 1.91", "Hf82": "F92 1.91, O81 1.96, O67 1.99, O76 2.11, O54 2.18", "Hf77": "O23 2.00, O51 2.01, O73 2.07, O76 2.15, O53 2.24, O64 2.26", "Hf72": "O23 1.98, O57 1.99, O51 2.07, O65 2.08, F80 2.23, F75 2.34", "Hf70": "F69 1.89, O55 2.01, O78 2.05, O60 2.07, O66 2.11", "Hf24": "O44 2.00, O64 2.01, O25 2.02, O51 2.08, O10 2.11, O79 2.23", "O79": "Hf48 1.99, Hf38 2.20, Hf24 2.23", "Hf38": "O34 1.99, O29 2.05, O10 2.09, O55 2.13, O79 2.20, O83 2.29, O44 2.34"}, "gap_eV": {"r²SCAN+rVV10": 4.35, "HSE06-D3(BJ)": 5.45}, "dipole_e_Å": -0.44, "positions_Å": "Hf24 4.00 3.95 12.77; Hf38 6.21 5.76 11.69; Hf70 7.59 6.55 15.21; Hf72 4.60 1.57 15.97; Hf77 2.01 3.12 15.26; O79 4.14 6.14 12.36; Hf82 1.89 7.03 15.51; F92 3.17 6.84 16.91"}, {"state": "Hf(hfac)₄", "formula": "HfC₂₀H₄O₈F₂₄", "bonded_neighbours_Å": {"Hf1": "8 O at 2.14 to 2.18"}, "bader_charges_e": {"Hf1": 2.82, "O2": -1.21, "O14": -1.21, "O16": -1.21, "O28": -1.21, "O30": -1.21, "O42": -1.21, "O44": -1.21, "O56": -1.21}, "homo_lumo_gap_eV": {"r²SCAN+rVV10": 3.03, "HSE06-D3(BJ)": 3.87}, "positions_Å": "Hf1 10.50 10.59 11.05; O2 10.98 11.25 9.06; C3 10.58 12.19 8.31; C4 11.46 12.40 7.08; F5 11.48 11.29 6.33; F6 12.71 12.67 7.45; F7 11.02 13.41 6.31; C8 9.46 12.98 8.52; C9 8.63 12.72 9.60; C10 7.36 13.55 9.81; F11 6.29 12.75 9.90; F12 7.15 14.42 8.83; F13 7.46 14.23 10.96; O14 8.81 11.84 10.49; H15 9.20 13.76 7.81; O16 12.65 10.56 11.10; C17 13.51 9.81 10.58; C18 14.95 10.22 10.93; F19 15.86 9.42 10.38; F20 15.12 10.20 12.26; F21 15.18 11.47 10.50; C22 13.30 8.70 9.77; C23 12.00 8.29 9.46; C24 11.79 7.05 8.59; F25 11.10 6.13 9.29; F26 12.94 6.49 8.19; F27 11.08 7.37 7.51; O28 10.93 8.83 9.84; H29 14.14 8.14 9.39; O30 8.74 9.37 11.09; C31 8.42 8.32 11.71; C32 7.01 7.81 11.37; F33 6.70 6.69 12.02; F34 6.93 7.57 10.05; F35 6.11 8.75 11.68; C36 9.19 7.62 12.63; C37 10.48 8.05 12.95; C38 11.32 7.25 13.96; F39 12.44 6.82 13.36; F40 10.67 6.18 14.44; F41 11.67 8.03 14.98; O42 11.08 9.05 12.49; H43 8.80 6.73 13.10; O44 11.18 12.63 11.40; C45 10.82 13.55 12.17; C46 11.42 14.92 11.81; F47 10.98 15.29 10.60; F48 11.08 15.87 12.69; F49 12.75 14.84 11.76; C50 9.95 13.44 13.25; C51 9.45 12.19 13.58; C52 8.55 12.02 14.82; F53 8.34 13.18 15.45; F54 9.13 11.18 15.68; F55 7.37 11.52 14.46; O56 9.66 11.11 12.97; H57 9.70 14.30 13.84"}, {"state": "HfF₄", "formula": "HfF₄", "bonded_neighbours_Å": {"Hf1": "F5 1.89, F2 1.89, F4 1.89, F3 1.89"}, "bader_charges_e": {"Hf1": 2.78, "F5": -0.69}}]}, "notes_on_the_results": {"doubts": ["In the surface with 3 hfac on its Hf atom and 3 F fewer the ligands come within 2.7 Å of their periodic images, so its energy is that of a crowded layer.", "In the surface with 4 hfac on its Hf atom and 4 F fewer the ligands come within 2.5 Å of their periodic images, so its energy is that of a crowded layer."]}, "run_times": ["r²SCAN+rVV10 relaxation in our DFT code, with the learned potential PET-MAD choosing the steps, 21 runs (92 to 149 atoms): 44 to 209 s each on 16 vCPUs (AMD EPYC, AMD EPYC 9755, Intel Xeon, Intel Xeon 6975P-C).", "r²SCAN+rVV10 single point in our DFT code, with a search for lower electronic states, 21 runs (92 to 149 atoms): 86 to 569 s each on 16 vCPUs (AMD EPYC, AMD EPYC 9755).", "search for low forms with the learned potential PET-MAD and D3(BJ), 10 runs (92 to 149 atoms): 970 to 4,699 s each on 16 vCPUs (AMD EPYC, Intel Xeon).", "search for low forms with the learned potential PET-MAD and D3(BJ), 2 runs (92 to 97 atoms): 1,340 to 1,864 s each on 32 vCPUs (AMD EPYC, Intel Xeon).", "rev-vdW-DF2 single point in our DFT code, with a search for lower electronic states, 5 runs (92 to 149 atoms): 72 to 173 s each on 16 vCPUs (AMD EPYC, AMD EPYC 9755, Intel Xeon 6975P-C).", "RPBE single point in our DFT code, with a search for lower electronic states, 5 runs (92 to 149 atoms): 41 to 192 s each on 16 vCPUs (AMD EPYC, AMD EPYC 9755, Intel Xeon 6975P-C).", "HSE06-D3(BJ) single point in our DFT code, with a search for lower electronic states, 2 runs (97 to 149 atoms): 20 to 43 s each on one H100.", "ωB97M-V single point in our DFT code, with a search for lower electronic states, 2 runs (97 to 149 atoms): 52 to 63 s each on one H100.", "HSE06-D3(BJ) single point in our DFT code, with a search for lower electronic states, 2 runs (92 to 136 atoms): 20 to 21 s each on one H200.", "ωB97M-V single point in our DFT code, with a search for lower electronic states, 2 runs (92 to 136 atoms): 46 to 50 s each on one H200.", "search for a molecule's low forms with the learned potential OrbMol-v2, 4 runs (2 to 57 atoms): 16 to 1,198 s each on 8 vCPUs (AMD EPYC, Intel Xeon).", "r²SCAN+rVV10 relaxation of a molecule in our DFT code, with the learned potential OrbMol-v2 choosing the steps, 4 runs (2 to 57 atoms): 12 to 90 s each on 16 vCPUs (AMD EPYC).", "r²SCAN+rVV10 single point of a molecule in our DFT code, with a search for lower electronic states, 2 runs (15 to 57 atoms): 29 to 119 s each on 16 vCPUs (AMD EPYC).", "rev-vdW-DF2 single point of a molecule in our DFT code, with a search for lower electronic states, 2 runs (15 to 57 atoms): 20 to 66 s each on 16 vCPUs (AMD EPYC).", "RPBE single point of a molecule in our DFT code, with a search for lower electronic states, 2 runs (15 to 57 atoms): 13 to 42 s each on 16 vCPUs (AMD EPYC).", "HSE06-D3(BJ) single point of a molecule in our DFT code, with a search for lower electronic states, 3 runs (5 to 57 atoms): 11 to 21 s each on one H200.", "ωB97M-V single point of a molecule in our DFT code, with a search for lower electronic states (15 atoms): 22 s on one H200.", "r²SCAN+rVV10 single point of a molecule in our DFT code, with a search for lower electronic states, 2 runs (2 to 5 atoms): 32 to 57 s each on 8 vCPUs (AMD EPYC).", "rev-vdW-DF2 single point of a molecule in our DFT code, with a search for lower electronic states, 2 runs (2 to 5 atoms): 18 to 22 s each on 8 vCPUs (AMD EPYC).", "RPBE single point of a molecule in our DFT code, with a search for lower electronic states, 2 runs (2 to 5 atoms): 9 to 11 s each on 8 vCPUs (AMD EPYC).", "HSE06-D3(BJ) single point of a molecule in our DFT code, with a search for lower electronic states (2 atoms): 19 s on 8 vCPUs (AMD EPYC).", "ωB97M-V single point of a molecule in our DFT code, with a search for lower electronic states (2 atoms): 66 s on 8 vCPUs (AMD EPYC).", "ωB97M-V single point of a molecule in our DFT code, with a search for lower electronic states, 2 runs (5 to 57 atoms): 17 to 55 s each on one H100.", "HSE06-D3(BJ) single point in our DFT code, with a search for lower electronic states (92 atoms): 822 s on 16 vCPUs (AMD EPYC 9755).", "ωB97M-V single point in our DFT code, with a search for lower electronic states (92 atoms): 2,588 s on 16 vCPUs (AMD EPYC)."]}